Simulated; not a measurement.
{"material": "amorphous Si₅₀Al₃₇Ca₁₃ oxynitride with 10% N", "family": "silicate glasses and oxynitrides", "design": {"base": "Si", "second": "Ca", "second_percent": 13, "third": "Al", "third_percent": 37, "fourth": null, "fourth_percent": 0, "nitrogen": 10}, "nominal_atomic_percent": {"Al": 14.2, "Ca": 4.99, "N": 6.16, "O": 55.45, "Si": 19.2}, "method": "The learned potential PET-MAD-S 1.6 cooled 6 melts of about 99 atoms (starting temperature 3800 to 4100 K) at 84 to 90 K/ps, with its pressure corrected to DFT's, to 45% of their starting temperature, and then to 300 K in a few ps. r²SCAN+rVV10 then relaxed each glass's atoms and volume at 0 K. Springs kept the hot anions from pairing. So fast a quench leaves more disorder than a real glass has, and the composition may really crystallise or unmix. VASP then calculated the cells in r²SCAN+rVV10 at one k-point, without spin. A cell counts as relaxed if no force is over 0.15 eV/Å. A learned potential proposes how the ions follow a strain or a field, and directions in which it slides are pinned. That can leave one cell's modulus a fifth too high. The moduli are Voigt's averages, an upper bound. Neighbours are counted within 1.32 times the cation's usual distance to its three nearest anions, and their means are over the cations. The mean bond length averages each kind of bond's median. The formation energy is from the elements' crystals and molecules, whose runs had their own cutoff and k-meshes, with no correction. The electrons' responses are plain r²SCAN's. The spectrum is of independent electrons on a finer mesh, with the empty bands raised by HSE06's shift. Tauc's line is fitted where α is 30,000 to 200,000 per cm, and no gap is given where it ends well below the cells' lowest transitions. The index is at 633 nm, from ε∞ in a finite field, with that spectrum's dispersion.", "check_against_measurements": {"summary": "Against measurements on dense films and bulk glasses of oxides and oxynitrides, this method's mean error, and its root-mean-square error in a change, were: density 1% low and 5% (45 cases); Young's modulus 18% low and 21% (29 cases); index 1% high and 3% (34 cases); dielectric constant κ 3% low and 37% (76 cases); Tauc gap 13% low and 23% (31 cases, and 1 with no value). Over amorphous materials of all sorts, they were 1% high and 2% for 50 bond lengths, and 1% high and 13% for 53 coordination numbers. No formation energy or thermal conductivity was compared.", "properties": {"density": {"bar": "met", "least_change_taken_as_resolved": "12%"}, "Young's modulus": {"bar": "missed, with an error in a change of 21% (23% among films), against a bar of 11% and 64% for predicting no change", "least_change_taken_as_resolved": "26%"}, "refractive index": {"bar": "missed, with an error in a change of 4.1% among films, against a bar of 3.5% and 19% for predicting no change", "least_change_taken_as_resolved": "7%"}, "dielectric constant κ": {"bar": "missed, with an error in a change of 37% (45% among films), against a bar of 15% and 90% for predicting no change", "least_change_taken_as_resolved": "45%"}, "Tauc gap": {"bar": "missed, with an error in a change of 23%, against a bar of 9% and 39% for predicting no change", "least_change_taken_as_resolved": "26%"}, "mean bond length": {"bar": "missed, with an error in a change of 2.7% among films, against a bar of 2% and 22% for predicting no change", "least_change_taken_as_resolved": "4%"}, "mean coordination number": {"bar": "missed, with an error in a change of 13% (15% among films), against a bar of 10% and 69% for predicting no change", "least_change_taken_as_resolved": "17%"}}}, "density_g_per_cm3": {"mean": 2.785, "standard_error": 0.028, "cells": 6}, "youngs_modulus_gpa": {"mean": 107.766, "standard_error": 5.006, "cells": 6}, "refractive_index": {"mean": 1.645, "standard_error": 0.007, "cells": 4}, "static_dielectric_constant": {"mean": 7.565, "standard_error": 0.267, "cells": 4}, "tauc_gap_ev": {"mean": 6.139, "standard_error": 0.095, "cells": 4}, "mean_coordination": {"mean": 4.461, "standard_error": 0.035, "cells": 6}, "mean_bond_length_angstrom": {"mean": 1.856, "standard_error": 0.009, "cells": 6}, "formation_energy_ev_per_atom": {"mean": -2.905, "standard_error": 0.003, "cells": 6}, "reuss_lower_bound_on_youngs_modulus_gpa": 98.391, "neighbours": {"Al": {"N": {"number": 0.583, "median_distance_angstrom": 1.867}, "O": {"number": 3.714, "median_distance_angstrom": 1.784}}, "Ca": {"N": {"number": 0.467, "median_distance_angstrom": 2.554}, "O": {"number": 6.133, "median_distance_angstrom": 2.458}}, "N": {"Al": {"number": 1.361, "median_distance_angstrom": 1.867}, "Ca": {"number": 0.389, "median_distance_angstrom": 2.554}, "Si": {"number": 1.667, "median_distance_angstrom": 1.702}}, "O": {"Al": {"number": 0.945, "median_distance_angstrom": 1.784}, "Ca": {"number": 0.558, "median_distance_angstrom": 2.458}, "Si": {"number": 1.206, "median_distance_angstrom": 1.632}}, "Si": {"N": {"number": 0.526, "median_distance_angstrom": 1.702}, "O": {"number": 3.491, "median_distance_angstrom": 1.632}}}, "spectrum": {"note": "Near and below the gap it includes the defect states that so fast a quench leaves.", "photon_energy_ev": [5.1, 5.6, 6.1, 6.6, 7.1, 7.6, 8.1, 8.6, 9.1], "epsilon_2": [0.003, 0.022, 0.045, 0.104, 0.224, 0.485, 0.818, 1.098, 1.517]}, "notes_on_the_results": {"remarks": ["HSE06's highest filled and lowest empty levels at Γ, which may be a defect's, lie 5.27, 4.63, 4.74, 5.24 eV apart in the cells. It puts the six levels on each side of the gap 1.10 eV further apart, on average, than r²SCAN does.", "Tauc's line is fitted to the cells' mean r²SCAN spectrum of independent electrons, raised by that much, where α is 30,000 to 200,000 cm⁻¹. α first reaches 10,000 cm⁻¹ at 6.30 eV and 100,000 cm⁻¹ at 7.65 eV.", "The cells' own indices are 1.659, 1.657, 1.636, 1.629, and those cells' mean density is 2.812 g/cm³."]}, "run_times": ["melt and quench on the learned potential PET-MAD-S 1.6 (with VASP's single points, to correct its pressure), 6 runs (99 atoms): 5,159 to 6,653 s each on 4 vCPUs (AMD EPYC).", "r²SCAN+rVV10 relaxation in VASP, 6 runs (99 atoms): 342 to 1,347 s each on 16 vCPUs (AMD EPYC).", "r²SCAN response to a field in VASP, 4 runs (99 atoms): 578 to 1,484 s each on 16 vCPUs (AMD EPYC, Intel Xeon).", "r²SCAN+rVV10 force constants in VASP, 4 runs (99 atoms): 532 to 841 s each on 16 vCPUs (AMD EPYC).", "r²SCAN+rVV10 elastic constants in VASP, 6 runs (99 atoms): 647 to 2,132 s each on 16 vCPUs (AMD EPYC).", "HSE06 levels in VASP, 4 runs (99 atoms): 92 to 153 s each on 16 vCPUs (AMD EPYC).", "r²SCAN optical spectrum in VASP, 4 runs (99 atoms): 392 to 985 s each on 16 vCPUs (AMD EPYC)."]}